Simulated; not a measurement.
{"formula": "Zn4MnTe5", "space_group": "I-4", "property": "magnetocrystalline anisotropy and orbital moments", "method": {"name": "r²SCAN with spin–orbit coupling, in the projected form, by second variation", "program": "dft", "known_error": "On insulators with first-row d³ or high-spin d⁵ ions in our tests, it missed the measured anisotropy by up to 0.35 meV per magnetic atom. On eight of those in the DFT code, second variation missed by up to 0.13 meV, which was half of that crystal's measured value, and gave the wrong sign for one with a tiny anisotropy. r²SCAN has no unique form for spins that can tilt. On 60 random magnets with small cells, in the DFT code but with older PAW data and coarser k-meshes, the spin–orbit part in its multicollinear form, which we trust less, differed from the projected form's by a median of 21%, and had the other sign for 6. In the projected form, second variation came within 10% of self-consistent runs for 56 of the 58 of those that had both."}, "notes": ["The anisotropy is for 0 K, and includes the dipolar energy. We haven't tested the orbital moments against measurements.", "The remaining notes are on the crystal's structure and ground state.", "Without a U, the gap in r²SCAN+rVV10 of a compound with moments on an open d shell can be several times too narrow.", "With spin–orbit coupling a gap in r²SCAN+rVV10 is usually too narrow, so it needn't be nearer the real one than the gap without.", "r²SCAN+rVV10 can choose the wrong magnetic order, or give one to a crystal that really has none."], "caution": "Some of these results are doubtful; see the notes after them.", "values": {"anisotropy_constant_MJ_per_m3": 0.012, "anisotropy_energy_meV_per_magnetic_atom": 0.022, "easy_axis": "c", "direction_is_clear_of_the_known_error": false, "orbital_moments_μB": {"spins along c": {"Mn": 0.024}, "spins along a": {"Mn": 0.025}}}, "structure": {"cell": {"a": 9.679, "c": 6.128}, "sites": [["Zn", "8g", 0.0999, 0.3022, 0.5005], ["Mn", "2a", 0, 0, 0], ["Te", "2c", 0, 0.5, 0.25], ["Te", "8g", 0.1025, 0.7964, 0.7428]], "relaxed_in": "r²SCAN+rVV10", "starting_structure": "a calculated one, made by putting other elements into a structure from the Materials Project or the Crystallography Open Database and relaxing it with the learned potential PET-OMat"}, "ground_state": {"method": "r²SCAN+rVV10", "program": "dft", "energy_above_hull_meV_per_atom": 13, "magnetic_order": "antiferromagnetic"}, "notes_on_the_results": {"notes": ["In the calculated order, spins are parallel out to 6.13 Å, and opposed in all of the Mn–Mn pairs at 7.50 Å and in none at 9.68 Å. The real crystal's pattern can be another.", "Spin–orbit coupling is added to the collinear state by second variation. In r²SCAN the spin moments within atomic spheres are Mn ±4.36 μB. Without spin–orbit coupling, and on a rough k-mesh, the gap is about 1.9 eV.", "The easy axis comes out as c. Spins at right angles to it, along a, cost 0.0221 meV per magnetic atom more, so K = 0.0123 MJ/m³, to within about 0.0023 from the k-points and their smearing. K is less than semilocal functionals usually miss by in an insulator, so which direction is easier isn't settled.", "In meV per magnetic atom, the energy along a less that along c is made of +0.0038 from spin–orbit coupling in second variation and +0.0183 from the dipolar fields between the atoms (without a sample's shape). Half the change in each element's spin–orbit energy is Zn −0.0010, Mn −0.0022, Te +0.0076. That splits what two elements cause together equally between them, and would add up to the first part if second order were exact.", "Orbital moments are means over a site's atoms, projected on orthogonalised (Löwdin) atomic orbitals, in second variation, and positive where parallel to the atom's spin.", "The dipolar part is summed over the spin density of the run without spin–orbit coupling. It leaves out each atom's field on itself, taking an atom to be all the points that lie nearest to it. With touching spheres as the atoms, it would be +0.0181 meV per magnetic atom, in place of +0.0183.", "In its projected form, r²SCAN sees the spin density only along the direction that is being tested, so a tilt of the spins away from that direction has no exchange field.", "The finest k-mesh has 128 points, with a smearing of 0.05 eV. The directions are compared by their free energies at that smearing. The PAW data and the cutoff, of 528 eV, are the defaults of the DFT code.", "The remaining notes are on the crystal's structure and ground state.", "The ground state's band edges weren't searched for again with spin–orbit coupling, so its gap with that may be too wide."]}, "run_times": {"this_property": ["r²SCAN single point (20 atoms, 16 k-points, spin-polarised): 9 s on 8 vCPUs (Intel Xeon).", "NumPy and SciPy, dipolar sum over the spin density: 9 s on 8 vCPUs (Intel Xeon).", "r²SCAN single point with force-theorem magnetic anisotropy, continued from the converged state, 2 runs (20 atoms, 16 k-points, spin-polarised): 42 s and 2.0 min (128-point k-mesh for the non-self-consistent bands) on 8 vCPUs (Intel Xeon).", "Together these used 24 vCPU-minutes."]}}